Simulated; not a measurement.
{"formula": "Y2Pt3Al5", "space_group": "Cmc2_1", "property": "relaxed structure and formation energy", "method": {"name": "r²SCAN", "program": "dft", "known_error": "On alloys and other crystals with few anions or none in our tests, it missed measured formation enthalpies by 0.05 eV per atom and volumes by 1.5% on average. Its competing phases and elements may have used any of our builds. Put on one zero, their energies agreed within 0.13 meV per atom in nine of ten, but about one magnetic run in fifty ended in another state."}, "notes": ["A learned potential took the relaxation's first steps, and DFT finished it. No distortion of lower symmetry was looked for, except any that an order of spins or orbitals brings, so the crystal may be unstable against one.", "The values with spin–orbit coupling rest on a further run, with no atom moved. All the others leave it out.", "The hull is built from a list of measured and predicted phases of these elements, in the same method. Most of those were relaxed by a learned potential and then loosely by DFT, which in a few left the potential's cell as it was.", "In our tests the cohesive energies of 22 transition metals missed by 0.4 eV per atom on average, and a compound carries its elements' errors in proportion.", "The states at the Fermi level are averaged over about 0.1 eV.", "A label such as Y1 counts that element's sites, in the structure's order.", "The formation energy is relative to hcp Y (ferromagnetic in r²SCAN, unlike the real metal; the moments lower that metal by about 40 meV per Y atom), fcc Pt and fcc Al.", "Our list of phases has no other structure of this formula, so none was compared."], "values": {"formation_energy_eV_per_atom": -1.089, "energy_above_hull_meV_per_atom": 30, "cohesive_energy_eV_per_atom": 5.41, "band_gap_eV": 0.0, "states_at_fermi_level_per_eV_per_atom": 0.42, "unenhanced_sommerfeld_coefficient_mJ_per_K2_per_mol_of_atoms": 1.0, "density_g_per_cm3": 8.27, "volume_Å3_per_atom": 18.04, "magnetic_order": "none", "formation_energy_with_spin_orbit_eV_per_atom": -1.085, "band_gap_with_spin_orbit_eV": 0.0, "states_at_fermi_level_with_spin_orbit_per_eV_per_atom": 0.42, "dimensions_of_bonding": 3, "is_polar": true, "nearest_neighbours_Å": {"Pt–Al": 2.53, "Y–Pt": 2.81, "Y–Al": 3.02}, "neighbours": {"Y1": "5 Pt (1 at 2.81, 2 at 2.98 and 2 at 3.13 Å), 8 Al at 3.05 to 3.44 Å and 2 Y at 3.49 Å", "Y2": "10 Al at 3.02 to 3.40 Å and 6 Pt at 3.06 to 3.53 Å", "Pt1": "6 Al (3 at 2.57, 1 at 2.61 and 2 at 2.82 Å) and 3 Y (1 at 2.81 and 2 at 3.06 Å)", "Pt2": "7 Al (1 at 2.53, 3 at 2.55 and 3 at 2.60 Å) and 3 Y (2 at 3.27 and 1 at 3.48 Å)", "Pt3": "5 Al at 2.53 to 2.73 Å and 4 Y (2 at 2.98 and 2 at 3.13 Å)", "Al1": "3 Pt (2 at 2.53 and 1 at 2.61 Å), 5 Al (1 at 2.87, 2 at 3.24 and 2 at 3.25 Å) and 4 Y (2 at 3.07 and 2 at 3.15 Å)", "Al2": "4 Pt (1 at 2.57 and 3 at 2.60 Å), 5 Al (1 at 2.70, 2 at 3.03 and 2 at 3.13 Å) and 3 Y (2 at 3.12 and 1 at 3.22 Å)", "Al3": "3 Pt at 2.55 Å, 4 Al (1 at 2.70, 1 at 2.87 and 2 at 3.03 Å) and 3 Y (2 at 3.02 and 1 at 3.18 Å)", "Al4": "4 Pt (1 at 2.53, 1 at 2.65 and 2 at 2.82 Å), 7 Al at 2.87 to 3.45 Å and 3 Y (1 at 3.40 and 2 at 3.44 Å)", "Al5": "4 Pt (2 at 2.57, 1 at 2.61 and 1 at 2.73 Å), 1 Al at 2.87 Å and 5 Y (2 at 3.05, 1 at 3.15 and 2 at 3.20 Å)"}, "lowest_mixture_of_other_formulas": [{"formula": "Y4Pt9Al24", "space_group": "P-1", "share_of_atoms": 0.444, "formation_energy_eV_per_atom": -0.993, "structure_is_by_analogy": true}, {"formula": "Y3Pt5Al6", "space_group": "Immm", "share_of_atoms": 0.28, "formation_energy_eV_per_atom": -1.199, "structure_is_from": "our own calculations"}, {"formula": "YPtAl", "space_group": "Pnma", "share_of_atoms": 0.276, "formation_energy_eV_per_atom": -1.241, "structure_is_from": "the Materials Project"}], "energy_above_that_mixture_meV_per_atom": 30}, "structure": {"cell": {"a": 4.294, "b": 25.004, "c": 6.72}, "sites": [["Y", "4a", 0, 0.0188, 0], ["Y", "4a", 0, 0.3253, 0.034], ["Pt", "4a", 0, 0.1078, 0.7434], ["Pt", "4a", 0, 0.2734, 0.5527], ["Pt", "4a", 0, 0.4492, 0.7828], ["Al", "4a", 0, 0.1009, 0.3558], ["Al", "4a", 0, 0.2065, 0.8486], ["Al", "4a", 0, 0.2121, 0.2498], ["Al", "4a", 0, 0.3739, 0.506], ["Al", "4a", 0, 0.4457, 0.1717]], "relaxed_in": "r²SCAN", "before_relaxation": {"source": "a calculated one from the Alexandria database", "space_group": "Cmc2_1", "cell": {"a": 4.32, "b": 25.116, "c": 6.734}, "sites": [["Y", "4a", 0, 0.018, 0], ["Y", "4a", 0, 0.3252, 0.0286], ["Pt", "4a", 0, 0.1077, 0.7418], ["Pt", "4a", 0, 0.2733, 0.5436], ["Pt", "4a", 0, 0.4495, 0.7828], ["Al", "4a", 0, 0.1017, 0.3503], ["Al", "4a", 0, 0.2069, 0.8393], ["Al", "4a", 0, 0.2111, 0.2422], ["Al", "4a", 0, 0.3742, 0.5056], ["Al", "4a", 0, 0.4457, 0.174]]}}, "notes_on_the_results": {"notes": ["The relaxed crystal is itself among the listed phases, one from Alexandria.", "No lower state came from starting with parallel or opposed spins."]}, "run_times": {"relaxation_and_ground_state": ["The learned potential PET-MAD, first guess at the structure, which DFT may not use (20 atoms): 14 s on 4 vCPUs (AMD EPYC).", "r²SCAN single point, 10 runs (20 atoms): from 22 s (120 k-points, light settings) to 2.3 min (36 k-points, spin-polarised) on 4 vCPUs, summing to 10 min.", "r²SCAN single point, 2 runs (40 atoms, spin-polarised, light settings): 5 s (60 k-points) and 7 s (96 k-points) on one H100 GPU.", "r²SCAN relaxation, 2 runs (20 atoms): 71 s (120 k-points, 6 steps) and 3.0 min (336 k-points, 4 steps) on 4 vCPUs (Intel Xeon).", "r²SCAN single point with band energies (20 atoms, 120 k-points, bands at 125 k-points): 4 s on one H100 GPU.", "r²SCAN single point with density of states (20 atoms, 100 k-points, 800-point k-mesh for the density of states): 4 s on one H100 GPU.", "r²SCAN+SOC single point with density of states (20 atoms, 100 k-points, 800-point k-mesh for the density of states): 4.0 min on 16 vCPUs (AMD EPYC).", "Together these used 2.0 vCPU-hours and 20 s of an H100."]}}